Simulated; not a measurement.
{"formula": "CsKSnS3", "space_group": "C2/m", "property": "Mössbauer parameters", "of": {"nucleus": "119Sn"}, "method": {"name": "r²SCAN+rVV10", "program": "dft", "known_error": "In our tests its isomer shifts missed 27 measured ones by 0.12 mm/s on average, and its splittings were typically a quarter off, and too large for tin(II)."}, "notes": ["The parameters are for atoms at rest. Velocities are for the γ ray of 23.87 keV. The splitting has the sign of eQVzz, for the excited level's tabulated quadrupole moment Q of −132 mb (Stone, IAEA, INDC(NDS)-0833, 2021).", "The isomer shift is against CaSnO₃ or SnO₂, from the density at the nucleus by a straight line that is fitted to the measured shifts of 27 sites. How well it ranks similar crystals hasn't been tested.", "Spin–orbit coupling is left out, which can move the gradients at and beside Sn. In our tests it moved some heavy elements' by next to nothing, and Bi's in Bi₂Se₃ by over half.", "Where the asymmetry is near 1, the signs and Vzz's axis say little.", "The remaining notes are on the crystal's structure and ground state.", "The gap in r²SCAN+rVV10 is typically 20 to 30% too narrow, by our tests."], "structure": {"cell": {"a": 13.974, "b": 7.023, "c": 10.032, "beta": 127.78}, "sites": [["Cs", "4i", 0.1901, 0, 0.819], ["K", "4i", 0.4194, 0, 0.6387], ["Sn", "4i", 0.1317, 0, 0.1996], ["S", "4g", 0, 0.2576, 0], ["S", "4i", 0.1297, 0, 0.4304], ["S", "4i", 0.3195, 0, 0.2526]], "relaxed_in": "r²SCAN+rVV10", "starting_structure": "a calculated one, made by putting other elements into a structure from the Materials Project or the Crystallography Open Database and relaxing it with the learned potential PET-OMat"}, "values": {"sites": {"Sn": {"isomer_shift_mm_per_s": 1.29, "quadrupole_splitting_mm_per_s": 1.37, "Vzz_1e21_V_per_m2": -14.6, "asymmetry": 0.93, "Vzz_axis": "at 28° to its shortest bond (to S)"}}}, "ground_state": {"method": "r²SCAN+rVV10", "program": "dft", "energy_above_hull_meV_per_atom": 0, "magnetic_order": "none"}, "notes_on_the_results": {"notes": ["By Löwdin's projections, Sn's valence shell holds 1.14 s and 2.02 p electrons, of which the p orbital along the axis of Vzz holds 0.70 electrons, and the two across it 0.66 each on average. These counts move charge from anions to cations, so they compare only between sites with like neighbours, and to about 0.03 electron. In our tests an imbalance of under 0.2 electron followed the gradient poorly. In a few test crystals an s electron was worth about +3.6 mm/s of shift, and a p electron −0.4."]}, "run_times": {"this_property": ["r²SCAN+rVV10 single point with electric field gradients (12 atoms, 108 k-points): 13 s on 16 vCPUs (Intel Xeon).", "r²SCAN+rVV10 single point (12 atoms, 108 k-points): 10 s on 16 vCPUs (Intel Xeon).", "Together these used 6.1 vCPU-minutes."]}}